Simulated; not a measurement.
{"formula": "Ti3Ru2Rh", "space_group": "P4/mmm", "property": "Mössbauer parameters", "of": {"nucleus": "99Ru"}, "method": {"name": "r²SCAN", "program": "dft", "known_error": "In our tests its isomer shifts missed 11 measured ones by 0.06 mm/s on average, of a range of 1.9."}, "notes": ["The parameters are for atoms at rest. Velocities are for the γ ray of 89.4 keV. The coupling is eQVzz, for the excited level's tabulated quadrupole moment Q of +231 mb (Stone, IAEA, INDC(NDS)-0833, 2021).", "The isomer shift is against Ru metal, from the density at the nucleus by a straight line that is fitted to the measured shifts of 11 sites. Four of those are complex ions, which we calculated in salts of our own choice. We haven't compared this nucleus's calculated couplings with measured ones."], "values": {"sites": {"Ru": {"isomer_shift_mm_per_s": 0.02, "quadrupole_coupling_mm_per_s": 0.02, "Vzz_1e21_V_per_m2": 0.22, "asymmetry": 0, "Vzz_axis": "along c"}}}, "structure": {"cell": {"a": 3.082, "c": 9.161}, "sites": [["Ti", "1a", 0, 0, 0], ["Ti", "2g", 0, 0, 0.3304], ["Ru", "2h", 0.5, 0.5, 0.1678], ["Rh", "1d", 0.5, 0.5, 0.5]], "relaxed_in": "r²SCAN", "starting_structure": "a calculated one from the Alexandria database"}, "ground_state": {"method": "r²SCAN", "program": "dft", "energy_above_hull_meV_per_atom": 7, "magnetic_order": "none"}, "notes_on_the_results": {"notes": ["By Löwdin's projections, Ru's d orbitals hold 7.43 electrons, and dxy + dx²−y² − (dxz + dyz)/2 − dz² is −0.01, with z along the axis of Vzz. These counts move charge from anions to cations, so they compare only between sites with like neighbours, and to about 0.03 electron. A positive imbalance makes Vzz more positive, but uneven p orbitals, which aren't counted, often outweigh it."]}, "run_times": {"this_property": ["r²SCAN single point with electric field gradients (6 atoms, 4,332 k-points): 10 s on 16 vCPUs (AMD EPYC).", "r²SCAN single point with electric field gradients (6 atoms, 2,250 k-points): 26 s on 4 vCPUs (AMD EPYC).", "r²SCAN single point (6 atoms, 1,014 k-points): 16 s on 4 vCPUs (AMD EPYC).", "Together these used 5.5 vCPU-minutes."]}}